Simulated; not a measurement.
{"formula": "LaRh3Si2", "space_group": "Imma", "property": "orbital make-up of the electronic states", "method": {"name": "r²SCAN, with Löwdin's projections of the states", "program": "our DFT code", "known_error": "In our tests on 61 crystals, our DFT code and VASP agreed within 0.05 eV on a centre and 1 point on a share nine times in ten, but another choice of orbitals often changes a share by 10 to 60% of itself, and typically moves a centre by 0.1 eV, or by 0.3 for an early metal's d and 0.7 for a metal's p."}, "notes": ["Our DFT code projects the states on free atoms' orbitals, made orthogonal by Löwdin's method, and our own script averages over energy, so counts and shares are approximate.", "A shell's centre is the mean energy of the middle 80% of its filled states, over all its element's atoms, and its marks are the means around their 10% and 90% points. Its count includes its share of the bonds, so a formally empty shell has one too.", "Energies are from the Fermi level, and states are counted down to −12 eV, or −17 for La 5d and Si 3p. A shell may have gaps between its marks, so its centre is a mean and needn't be a level. Weight in a distant band can pull a mark far out, and the centre too.", "Densities of states are of both spins, and are converged to about 5%, except beside narrow peaks and in dips. Those at the Fermi level are averaged over about 0.1 eV, so beside a steep edge they take in its tail.", "The rest of the states lies in shells that aren't named, such as most elements' outer s, or in no orbital, as between the atoms. Most metals' empty p shells aren't projected on, so their neighbours' counts and shares take in part of that weight.", "The d shell of La is wide enough to take in part of the neighbours' states, so its weight in the filled states and at the Fermi level can be too high.", "The f shell of La is empty in the free atom, so its count is mixed in from other states, and its weight in the filled states and at the Fermi level depends much on the projection."], "values": {"filled_shells": {"La 5d": {"electrons_per_atom": 2.1, "centre_eV": -3.03, "lower_mark_eV": -7.3, "upper_mark_eV": -0.7}, "La 4f": {"electrons_per_atom": 0.2, "centre_eV": -2.27, "lower_mark_eV": -4.8, "upper_mark_eV": -0.6}, "Rh 4d": {"electrons_per_atom": 8.4, "centre_eV": -3.04, "lower_mark_eV": -5.4, "upper_mark_eV": -1.4}, "Si 3p": {"electrons_per_atom": 2.7, "centre_eV": -4.12, "lower_mark_eV": -6.7, "upper_mark_eV": -1.0}}, "states_at_the_fermi_level_per_eV_per_atom": 0.16, "mean_states_per_eV_per_atom_in_ranges_from_the_fermi_level": {"−1.5 to 0 eV": 0.53, "−0.3 to 0 eV": 0.3, "0 to 0.3 eV": 0.11, "0 to 1.5 eV": 0.51}, "shares_at_the_fermi_level_percent": {"Rh 4d": 41, "Si 3p": 22, "La 5d": 20, "La 4f": 3, "the rest": 15}, "states_at_the_fermi_level_per_eV_per_atom_of_its_element": {"La 5d": 0.19, "La 4f": 0.026, "Rh 4d": 0.13, "Si 3p": 0.1}}, "structure": {"cell": {"a": 7.143, "b": 9.804, "c": 5.628}, "sites": [["La", "4e", 0, 0.25, 0.7095], ["Rh", "4c", 0.25, 0.25, 0.25], ["Rh", "8f", 0.2838, 0, 0], ["Si", "8h", 0, 0.0776, 0.1975]], "relaxed_in": "r²SCAN", "starting_structure": "a calculated one from the Materials Project"}, "ground_state": {"method": "r²SCAN", "program": "our DFT code", "energy_above_hull_meV_per_atom": 0, "magnetic_order": "none"}, "notes_on_the_results": {"notes": ["Within 1.5 eV of the Fermi level the density of states, per eV and atom and averaged over about 0.1 eV, is highest (1.17) at the lower end of that range. Within 1.5 eV of the Fermi level it is lowest (0.11) at +0.15 eV.", "The remaining notes are on the crystal's structure and ground state.", "An estimate puts this formula's other structure higher. It rests on a stored DFT result in ABINIT's r²SCAN, shifted by a fit to the scale of our DFT code's r²SCAN. Only the shift depends on a structure that a learned potential relaxed."]}, "run_times": {"this_property": ["Our DFT code, r²SCAN single point with density of states (12 atoms, 8×8×8 k-mesh, 15×15×15 k-mesh for the density of states): 43 s on 16 vCPUs (AMD EPYC)."]}}